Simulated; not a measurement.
{"material": "Y2Ni2Sn", "space_group": "Immm (71)", "method": "Plane-wave PAW DFT in our DFT code, on a perfect, fully ordered crystal, which may really be disordered, or stable only at another pressure or temperature. The main method, r²SCAN, relaxed it at 0 K within its space group, and searched its primitive cell for a lower electronic or magnetic state. Its Fermi surface is in r²SCAN, PBEsol, LAK (the meta-GGA of Lebeda, Aschebrock and Kümmel), HSE06 and r²SCAN with spin–orbit coupling, all from that structure and any moments, with no further search. Spin–orbit coupling is left out unless it's named. The interpolated bands were cut into sheets at a row of energies, for a thermal mean at 295 K, and Chambers's formula was summed over the electrons' semiclassical orbits on them, without magnetic breakdown. Except in any section on phonons, the scattering isn't calculated. Every state is assumed to have either the same mean free path λ or the same relaxation time, whose size then cancels from the weak-field Hall coefficient.", "definitions": "The Hall tensor R is that of E = (R B) × J, and is negative for electrons. Its mean is a third of its trace. The Hall density is 1/|eR|, from that mean, and counts the carriers only for a single round pocket. ρλ is the resistivity times an equal path, and its mean is that of the mean conductivity. The Hall mobility is the size of the mean R over the mean resistivity, so in an anisotropic metal it mixes directions. It's left out where the anisotropy is extreme, or puts it above the mobility for every choice of axes. The ballistic conductance is per area of the named plane. x lies along a, y in the plane of a and b, and z at right angles to both.", "tests": "Our tests, as shares of a Hall tensor's largest component (or of 0.5e-10 m³/C, if that is more), for assumed scattering: in the main method, finer meshes and sheets moved about 4,000 metals' tensors at 0 K by a median 0.3%, about one in 100 by over 10%, and the worst by 56%. Our own sum over the triangles stands in for the orbits where the usual sheets failed, where ρλ differs over tenfold between directions, or where the tensors at 0 and 295 K lie very far apart. In PBEsol, VASP with BoltzTraP2 repeated 131 cells of up to 8 atoms within a median 2.5% for equal paths and 5% for equal times, though a tenth were over about 20% off, and the worst 73%. The finer settings moved the mean transverse magnetoresistance at 100 T nm by a median 0.3% of itself and up to 20%, where it's over 0.001%. HSE06's k-mesh is twice as coarse as the others', and neither it nor the phonons' meshes were tested.", "lab_check": "Our Hall coefficients missed their lab check, which was fixed beforehand for equal paths. In 15 nonmagnetic compounds at room temperature, two of them silicides and none an aluminide, the main method's differed from the measured ones by a median 59%, with one sign wrong, and 5 of 14 elements' signs were wrong too. For equal times the compounds' differed by 57%, with no sign wrong. With the phonons' own scattering they differed by 39%, with no sign wrong, in the 14 that gave a value. Most of the measurements are of films or were read off figures, and three doubtful ones were left out. Other studies of three of our worst misses, which we looked for only afterwards, differ from those used by up to tenfold and lie nearer to ours, so these figures may overstate our errors up to twofold.", "doubts": ["Some of these results are doubtful; see the notes after them."], "with_the_phonons'_scattering": "Its phonons weren't calculated, so its stability is unchecked too.", "Hall_coefficient_at_295_K_for_assumed_scattering_1e-10_m3_C": {"r²SCAN": {"equal_mean_free_paths": {"field along a": -1.85, "field along b": -3.04, "field along c": 0.595, "mean": -1.43}, "equal_relaxation_times": {"field along a": -4.16, "field along b": -3.49, "field along c": -0.74, "mean": -2.8}}, "PBEsol": {"equal_mean_free_paths": {"field along a": -2.13, "field along b": -2.9, "field along c": -0.62, "mean": -1.88}, "equal_relaxation_times": {"field along a": -3.61, "field along b": -3.31, "field along c": -1.28, "mean": -2.73}}, "LAK": {"equal_mean_free_paths": {"field along a": -2.08, "field along b": -2.47, "field along c": 1.07, "mean": -1.16}, "equal_relaxation_times": {"field along a": -4.21, "field along b": -3.35, "field along c": -0.289, "mean": -2.62}}, "HSE06": {"equal_mean_free_paths": {"field along a": -4.18, "field along b": -4.08, "field along c": 1.32, "mean": -2.31}, "equal_relaxation_times": {"field along a": -5.73, "field along b": -4.32, "field along c": -1.54, "mean": -3.87}}, "r²SCAN with spin–orbit coupling": {"equal_mean_free_paths": {"field along a": -2.31, "field along b": -3.78, "field along c": 0.878, "mean": -1.74}, "equal_relaxation_times": {"field along a": -4.22, "field along b": -3.9, "field along c": -0.51, "mean": -2.88}}}, "its_mean_for_equal_paths": {"sign": "All 5 methods with a value have it negative, though they share that assumption.", "range_across_methods_1e-10_m3_C": 1.15, "as_percent_of_their_mean_size": 67.0}, "from_that_mean": {"r²SCAN": {"sign": "as of electrons", "Hall_density_1e22_per_cm3": 4.36, "Hall_density_per_atom": 0.865, "Hall_mobility_for_each_nm_of_path_cm2_V_s": 0.913}, "PBEsol": {"sign": "as of electrons", "Hall_density_1e22_per_cm3": 3.31, "Hall_density_per_atom": 0.658, "Hall_mobility_for_each_nm_of_path_cm2_V_s": 1.24}, "LAK": {"sign": "as of electrons", "Hall_density_1e22_per_cm3": 5.39, "Hall_density_per_atom": 1.07, "Hall_mobility_for_each_nm_of_path_cm2_V_s": 0.755}, "HSE06": {"sign": "as of electrons", "Hall_density_1e22_per_cm3": 2.7, "Hall_density_per_atom": 0.535, "Hall_mobility_for_each_nm_of_path_cm2_V_s": 1.28}, "r²SCAN with spin–orbit coupling": {"sign": "as of electrons", "Hall_density_1e22_per_cm3": 3.59, "Hall_density_per_atom": 0.714, "Hall_mobility_for_each_nm_of_path_cm2_V_s": 1.08}}, "by_band_in_r²SCAN_for_equal_paths": {"about": "The bands near the Fermi level, upwards in energy, but for those with next to no part. Two that a screw axis sticks together on a face of the zone count as one.", "bands": [{"percent_of_the_conductivity": 4.2, "part_of_the_mean_Hall_coefficient_1e-10_m3_C": 0.852}, {"percent_of_the_conductivity": 36.1, "part_of_the_mean_Hall_coefficient_1e-10_m3_C": 2.6}, {"percent_of_the_conductivity": 59.7, "part_of_the_mean_Hall_coefficient_1e-10_m3_C": -4.89}]}, "magnetoresistance": {"about": "The rise of the resistivity in a field, in % and to no finer than 0.001, for equal paths. It depends only on the field times the path. A mean is over fields and currents along x, y and z. These values have no lab check.", "transverse_mean": {"r²SCAN": {"100 T nm": 1.6, "1000 T nm": 47.0}, "PBEsol": {"100 T nm": 1.6, "1000 T nm": 48.0}, "LAK": {"100 T nm": 1.6, "1000 T nm": 46.0}, "HSE06": {"100 T nm": 1.8, "1000 T nm": 54.0}, "r²SCAN with spin–orbit coupling": {"100 T nm": 1.4, "1000 T nm": 46.0}}, "longitudinal_mean": {"r²SCAN": {"100 T nm": 0.65, "1000 T nm": 14.0}, "PBEsol": {"100 T nm": 0.65, "1000 T nm": 15.0}, "LAK": {"100 T nm": 0.67, "1000 T nm": 15.0}, "HSE06": {"100 T nm": 0.67, "1000 T nm": 14.0}, "r²SCAN with spin–orbit coupling": {"100 T nm": 0.51, "1000 T nm": 13.0}}, "in_r²SCAN_at_100_T_nm": {"field along x": {"current along x": 0.63, "current along y": 1.7, "current along z": 1.4}, "field along y": {"current along x": 2.2, "current along y": 0.71, "current along z": 1.8}, "field along z": {"current along x": 1.2, "current along y": 1.3, "current along z": 0.61}}}, "Fermi_surface": {"r²SCAN": {"rho_lambda_1e-16_ohm_m2": {"along a": 13.5, "along b": 21.4, "along c": 14.3, "mean": 15.7}, "mean_speed_1e5_m_s": 4.23, "ballistic_conductance_1e15_S_m2": {"(001)": 0.495, "(100)": 0.517, "(010)": 0.401, "(110)": 0.484, "(101)": 0.521, "(011)": 0.434, "(111)": 0.485}}, "PBEsol": {"rho_lambda_1e-16_ohm_m2": {"along a": 13.5, "along b": 19.1, "along c": 14.0, "mean": 15.2}, "mean_speed_1e5_m_s": 3.99, "ballistic_conductance_1e15_S_m2": {"(001)": 0.506, "(100)": 0.52, "(010)": 0.436, "(110)": 0.494, "(101)": 0.53, "(011)": 0.459, "(111)": 0.499}}, "LAK": {"rho_lambda_1e-16_ohm_m2": {"along a": 12.7, "along b": 24.0, "along c": 13.3, "mean": 15.3}, "mean_speed_1e5_m_s": 4.24, "ballistic_conductance_1e15_S_m2": {"(001)": 0.521, "(100)": 0.547, "(010)": 0.378, "(110)": 0.493, "(101)": 0.545, "(011)": 0.43, "(111)": 0.495}}, "HSE06": {"rho_lambda_1e-16_ohm_m2": {"along a": 16.2, "along b": 27.8, "along c": 14.8, "mean": 18.1}, "mean_speed_1e5_m_s": 5.32, "ballistic_conductance_1e15_S_m2": {"(001)": 0.459, "(100)": 0.436, "(010)": 0.322, "(110)": 0.401, "(101)": 0.45, "(011)": 0.369, "(111)": 0.413}}, "r²SCAN with spin–orbit coupling": {"rho_lambda_1e-16_ohm_m2": {"along a": 13.9, "along b": 21.7, "along c": 14.5, "mean": 16.1}, "mean_speed_1e5_m_s": 4.16, "ballistic_conductance_1e15_S_m2": {"(001)": 0.486, "(100)": 0.502, "(010)": 0.394, "(110)": 0.472, "(101)": 0.507, "(011)": 0.426, "(111)": 0.473}}}, "at_0_K": {"Hall_coefficient_1e-10_m3_C": {"r²SCAN": {"equal_mean_free_paths": {"field along a": -1.28, "field along b": -3.46, "field along c": 0.931, "mean": -1.27}, "equal_relaxation_times": {"field along a": -4.11, "field along b": -3.62, "field along c": -0.706, "mean": -2.81}}}, "largest_change_of_a_component_with_finer_meshes_and_sheets_in_r²SCAN": {"equal_mean_free_paths": {"1e-10_m3_C": 0.004, "percent_of_the_largest_component": 0.1}, "equal_relaxation_times": {"1e-10_m3_C": 0.005, "percent_of_the_largest_component": 0.1}}}, "copper_calculated_likewise": {"Hall_coefficient_at_295_K_1e-10_m3_C": {"with_the_phonons'_scattering": {"r²SCAN": -0.399, "PBEsol": -0.389, "RPBE": -0.477}, "equal_mean_free_paths": {"r²SCAN": -0.357, "PBEsol": -0.358, "LAK": -0.35, "HSE06": -0.375}, "equal_relaxation_times": {"r²SCAN": -0.452, "PBEsol": -0.453, "LAK": -0.444, "HSE06": -0.472}}, "transverse_magnetoresistance_at_100_T_nm_percent": {"r²SCAN": 0.027, "PBEsol": 0.027, "LAK": 0.027, "HSE06": 0.028}}, "structure_in_r²SCAN": {"conventional_cell": {"lengths_A": [4.259, 5.597, 8.3269], "angles_deg": [90.0, 90.0, 90.0]}, "primitive_vectors_A": [[-2.1295, 2.7985, 4.1635], [2.1295, -2.7985, 4.1635], [2.1295, 2.7985, -4.1635]], "fractional_sites": [["Y", 0.2973, 0.2973, 0.0], ["Y", 0.7027, 0.7027, 0.0], ["Ni", 0.2884, 0.0, 0.2884], ["Ni", 0.7116, 0.0, 0.7116], ["Sn", 0.0, 0.5, 0.5]]}, "notes_on_the_results": {"doubts": ["In HSE06 the program warned of a possible lower state, with a gap or unpaired spins, though true metals can get that warning too. None was searched for.", "For a field along at least one axis, the Hall coefficient's sign depends on the scattering.", "In r²SCAN its bands' parts of the mean Hall coefficient for equal paths nearly cancel, so unequal scattering could change even its sign."]}, "run_times": ["r²SCAN relaxation of the crystal, with a search for lower electronic states, in our DFT code (5 atoms): 447 s on 32 vCPUs (AMD EPYC).", "r²SCAN Fermi sheets at 295 K, with their orbits in a magnetic field, in our DFT code (5 atoms): 253 s on 16 vCPUs (Intel Xeon).", "r²SCAN Fermi sheets at 0 K, with their orbits in a magnetic field, in our DFT code, 2 runs (5 atoms): 41 to 62 s each on 16 vCPUs (AMD EPYC, Intel Xeon).", "PBEsol Fermi sheets at 295 K, with their orbits in a magnetic field, in our DFT code (5 atoms): 197 s on 16 vCPUs (Intel Xeon).", "LAK Fermi sheets at 295 K, with their orbits in a magnetic field, in our DFT code (5 atoms): 143 s on 16 vCPUs (AMD EPYC).", "HSE06 Fermi sheets at 295 K, with their orbits in a magnetic field, in our DFT code (5 atoms): 332 s on 16 vCPUs (Intel Xeon).", "r²SCAN with spin–orbit coupling Fermi sheets at 295 K, with their orbits in a magnetic field, in our DFT code (5 atoms): 328 s on 16 vCPUs (Intel Xeon)."]}